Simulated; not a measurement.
{"formula": "YMnC2", "space_group": "Amm2", "property": "magnetic ground state among collinear orders", "method": {"name": "r²SCAN", "program": "dft", "known_error": "On metals of V to Ni other than oxides and halides in our tests, it told rightly whether a magnet has a net moment or is an antiferromagnet in 82 of 96, made strong magnets' net moments 14% too large on average, and gave moments to 13 of 22 that have no magnetic order. Its competing phases and elements may have used any of our builds. Put on one zero, their energies agreed within 0.13 meV per atom in nine of ten, but about one magnetic run in fifty ended in another state."}, "notes": ["The moments are spins alone, and a site's is that within a sphere whose radius is about 0.4 of its atom's shortest bond.", "Moments that are too large can reverse the polarisation's sign, as they do in iron.", "In our tests r²SCAN made most magnetic metals' net moments too large, a few by over half. A weak moment can be several times too large, and even a large one may not be real."], "caution": "Some of these results are doubtful; see the notes after them.", "values": {"magnetic_order": "ferromagnetic", "kind_of_order_is_decided_in_this_method": true, "net_moment_μB_per_formula_unit": 2.49, "magnetisation_T": 0.57, "site_moments_μB": {"Y": -0.06, "Mn": 2.52, "C": -0.05}, "spin_polarisation_at_fermi_level_percent": -23, "list_of_orders": [{"order": "parallel spins", "energy_meV_per_magnetic_atom": 0}, {"order": "spins opposed in none of the Mn–Mn pairs at 3.62 Å, half at 3.82 Å and none at 4.64 Å", "energy_meV_per_magnetic_atom": 17.6}, {"order": "spins opposed in none of the Mn–Mn pairs at 3.62 Å, all at 3.82 Å and none at 4.64 Å", "energy_meV_per_magnetic_atom": 28}, {"order": "spins opposed in all of the Mn–Mn pairs at 3.62 Å, none at 3.82 Å and none at 4.64 Å", "energy_meV_per_magnetic_atom": 70}]}, "structure": {"cell": {"a": 3.623, "b": 4.636, "c": 6.084}, "sites": [["Y", "2a", 0, 0, 0], ["Mn", "2b", 0.5, 0, 0.4034], ["C", "4e", 0.5, 0.1524, 0.7138]], "relaxed_in": "r²SCAN", "starting_structure": "a calculated one from the Open Quantum Materials Database"}, "ground_state": {"method": "r²SCAN", "program": "dft", "energy_above_hull_meV_per_atom": 0}, "notes_on_the_results": {"notes": ["By their coarse meshes of k-points, the list's energies can be several meV off.", "The polarisation is averaged over about 0.1 eV, and is negative since it favours the minority spin.", "Learned potentials relaxed some other structures of this formula and put them higher, and DFT didn't calculate them, so one may still be lower.", "This is the lowest state found from 14 collinear starts. The list's distances and energies, per Mn, are from rougher runs with fewer k-points, on the structure relaxed from parallel spins. With the two compared states relaxed and with the full k-points, the best other state of short period (spins opposed in none of the pairs at 3.62 Å, all at 3.82 Å and none at 4.64 Å) lies 25 meV per Mn higher. An order that turns over less often, as with two layers up and two down, or unevenly, as with one spin in four, lies closer to parallel spins, at +11.4 meV per Mn with the full k-points, but isn't counted as the best other state. The list leaves out further states, from +71 up."]}}